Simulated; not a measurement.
{"material": "Fm-3m HfO₂(110), distorted by relaxation, on Fm-3m Cu(110)", "what": "A dielectric film's permittivity, and the inverse capacitance of its ideal interface, calculated in r²SCAN+rVV10", "check_against_measurements": "The interface capacitance from this method failed its check against measurements, so it is only an ideal, abrupt interface's and shouldn't be taken for a real device's. On six measured capacitors it did worse than guessing, being about 60 m²/F too low for two of amorphous Al₂O₃, for which sapphire stood in, and from 7 too low to 9 too high for the others. The permittivities were far better than guessing, but also missed the bars that were set beforehand: the static one through a few crystals with soft modes, and the electronic one narrowly.", "cell": {"method": "Both lattices are from r²SCAN+rVV10 in VASP, and the electrode is strained to fit the film. This is the pair's smallest fit, whose faces needn't be those that would grow. The learned potential PET-MAD, with D3's dispersion, relaxed 32 placings and chose the endings and how the two lie. r²SCAN+rVV10 in our DFT code then relaxed the stack to 0.01 eV/Å, within any symmetry that it nearly had, and with the electrode's last 3 Å held where that potential left it. The DFT runs have no spin. It wasn't searched for unstable modes, and nothing tests whether the two would react.", "film": {"bulk_lattice_lengths_A": [5.038, 5.038, 5.038], "atoms": 36, "thickness_between_outer_atoms_A": 19.9, "plane_at_the_interface_before_relaxing": "1 Hf and 2 O"}, "electrode": {"bulk_lattice_lengths_A": [3.569, 3.569, 3.569], "atoms": 16, "thickness_between_outer_atoms_A": 8.6, "plane_at_the_interface_before_relaxing": "2 Cu", "strain_in_the_plane": "−0.2% and −0.2%"}, "shortest_distance_across": "1.99 Å, from the electrode's Cu to the film's O"}, "warnings": ["Some of these results are doubtful; see the notes after them."], "definitions": "The permittivity is along the film's normal. For a film of thickness t, 1/C per area is t/(ε ε₀) plus this one interface's inverse capacitance, and a capacitor's other interface adds its own. t counts from where the film would begin if all its atoms had the density of its middle, and each Å by which that plane is moved into the film adds 11.29/ε m²/F. A negative value only means that the film acts thinner than t. The added oxide thickness is the same quantity in Å of SiO₂. The electrode's imperfect screening is included. A small part of that, the Fermi level's rise within its bands, was worked out from its levels outside the program. Here t counts from 1.03 Å above the electrode's highest atom. Our DFT code's own output counts t from the input's dielectric_boundary, midway between the two sides, and lacks that small part, so it prints another value.", "with_relaxed_ions": {"method": "r²SCAN+rVV10, on 7×5 k-points with 0.15 eV of Gaussian smearing. A charged sheet over the film draws in 3×10¹² electrons per cm², and the values come from a straight line through the potential's change in the film. The ions relax in its field, at 0 K, with the film free along its normal and in shear but clamped in its plane. Constant forces cancel those that the first relaxation left.", "program": "Our DFT code (PAW, 500 eV)", "known_error": "The permittivity was a median of 4% from measurements at room temperature, on 39 crystals, but four of the five measured above 30 came out 18 to 110% too high. The inverse capacitance failed its check, and in trials on about 40 stacks a thicker film, a tighter relaxation or an electrode's finer k-mesh moved it by up to 0.8 m²/F, but for one that then fell into another structure.", "warnings": ["Some of these results are doubtful; see the notes after them."], "why_null": "The film is too thin or uneven for one permittivity, which varies by 32% in its middle.", "errors_from_the_lines_bend_and_any_leak_alone": {"permittivity": 20.0, "inverse_capacitance_m2_per_F": 0.7}, "static_permittivity": null, "inverse_interface_capacitance_m2_per_F": 1.8, "added_oxide_thickness_A": 0.6, "notes_on_the_results": {"warnings": ["The gate stack's results may be inaccurate because the permittivity varies by 32.0% near the middle of the film. Use a thicker film of one material.", "So high a permittivity rests on a soft mode, and is very sensitive to the lattice and the temperature."]}}, "with_frozen_ions": {"method": "r²SCAN+rVV10, on 7×5 k-points with 0.15 eV of Gaussian smearing. A charged sheet over the film draws in 3×10¹² electrons per cm², and the values come from a straight line through the potential's change in the film. The ions are frozen.", "program": "Our DFT code (PAW, 500 eV)", "known_error": "The permittivity was 5% too high on average, against 36 measured crystals. This inverse capacitance wasn't compared with measurements. A k-mesh twice as fine moved it by up to 0.3 m²/F on ten electrodes. VASP repeated it within 0.5 on five of the six stacks that had a value in both codes.", "errors_from_the_lines_bend_and_any_leak_alone": {"permittivity": 0.03, "inverse_capacitance_m2_per_F": 0.1}, "electronic_permittivity": 4.95, "inverse_interface_capacitance_m2_per_F": 0.0, "added_oxide_thickness_A": 0.0}, "bulk_crystal": {"method": "The dielectric response of the film's bulk crystal in r²SCAN+rVV10, along the film's normal, at 0 K and in a fixed cell", "program": "our DFT code", "known_error": "Against measurements, the electronic value was 5% too high on average (41 crystals). The static one was a median of 5% off (43), but up to 60% too high where a mode is soft, and over three times too high in rutile.", "pressure_at_this_lattice_GPa": 1.4, "static_permittivity": 31.9, "electronic_permittivity": 4.93}, "structure": {"about": "As relaxed above. The first 36 atoms are the film's.", "cell_in_the_plane_A": [[3.562, 0.0], [0.0, 5.038]], "symbols": "Hf O O Hf O O Hf O O Hf O O Hf O O Hf O O Hf O O Hf O O Hf O O Hf O O Hf O O Hf O O Cu Cu Cu Cu Cu Cu Cu Cu Cu Cu Cu Cu Cu Cu Cu Cu", "positions_A": "1.78 3.41 36.18; 0.00 4.54 36.52; 0.00 2.13 36.46; 0.00 5.87 34.91; 1.78 2.17 34.61; 1.78 4.73 34.66; 1.78 2.88 32.62; 0.00 3.87 32.68; 0.00 1.37 32.84; 0.00 0.30 31.07; 1.78 1.74 30.97; 1.78 4.28 30.93; 1.78 2.74 29.11; 0.00 3.76 29.14; 3.56 1.24 29.18; 0.00 0.19 27.41; 1.78 1.66 27.36; 1.78 4.18 27.37; 1.78 2.68 25.54; 0.00 3.72 25.57; 0.00 1.20 25.58; 0.00 0.14 23.81; 1.78 1.62 23.77; 1.78 4.13 23.78; 1.78 2.62 21.94; 0.00 3.68 21.98; 0.00 1.15 21.99; 0.00 0.08 20.24; 1.78 1.56 20.17; 1.78 4.08 20.20; 1.78 2.48 18.27; 3.56 3.61 18.37; 0.00 1.10 18.40; 3.56 4.98 16.72; 1.78 1.27 16.60; 1.78 3.84 16.59; 0.00 0.04 6.00; 1.78 3.82 7.14; 0.00 0.04 8.44; 1.78 3.82 9.68; 0.00 0.04 10.94; 1.78 3.82 12.17; 0.00 0.04 13.49; 1.78 3.79 14.59; 0.00 2.56 6.00; 1.78 1.30 7.14; 0.00 2.56 8.44; 1.78 1.30 9.69; 0.00 2.56 10.92; 1.78 1.30 12.19; 0.00 2.55 13.42; 1.78 1.31 14.61"}, "notes_on_the_results": {"warnings": ["In the film's middle, bonds have changed by 0.10 Å rms and the spacing by +0.7%. So it is no longer quite the named crystal."]}, "run_times": ["structure search with the learned potential PET-MAD and D3 (52 atoms): 123 s on 16 vCPUs (Intel Xeon).", "r²SCAN+rVV10 relaxation of the stack in our DFT code (52 atoms): 216 s on 16 vCPUs (AMD EPYC).", "r²SCAN+rVV10 gating of the stack with frozen ions in our DFT code (52 atoms): 216 s on 16 vCPUs (AMD EPYC).", "r²SCAN+rVV10 gating of the stack with relaxed ions in our DFT code (52 atoms): 1,037 s on 16 vCPUs (AMD EPYC).", "r²SCAN+rVV10 dielectric response of the bulk crystal in our DFT code (3 atoms): 16 s on 16 vCPUs (AMD EPYC)."]}